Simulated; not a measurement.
{"property": "hyperfine couplings of a paramagnetic defect, as ESR and ENDOR would see them", "host": "wurtzite AlN", "formula": "AlN", "defect": "Be on a site of Al next to Ge on a site of Al", "symbol": "Be_Al–Ge_Al", "charge": 1, "spin_S": "1/2", "method": "Every coupling is calculated by DFT, and not measured, in the plane-wave PAW program VASP 6.6.1 (a patched build), with the tensors as in Szász, Hornos, Marsman and Gali (Phys. Rev. B 88, 075202). Each is under its method's name: the screened hybrid HSE06; DD-PBE0, an unscreened hybrid with a share of 1/ε∞ = 0.236 of exact exchange (with ε∞ from r²SCAN in our DFT code); the meta-GGA r²SCAN; or the GGA PBEsol. With less exact exchange a trapped carrier tends to spread further. The cell has 160 sites, on r²SCAN's lattice from our DFT code, with the Γ point alone, a cutoff of 400 eV and the PAW files Al_GW, Be_sv, Ge_d_GW and N. The starting structure and the spin came from an earlier search over sites, shapes and spins, in r²SCAN and HSE06 in our DFT code. HSE06 relaxed it at that spin, aiming at forces under 0.05 eV/Å. Each method was then made self-consistent at that one structure and spin, from HSE06's orbitals. To show the one k-point's error, which is probably smaller in the hybrids, PBEsol was also run on a 2×2×2 Monkhorst–Pack mesh. The contact term includes VASP's perturbative term for the core's polarisation at N, which VASP finds with a GGA's potential in every method. It leaves out the frozen core's polarisation at Al and Ge. The calculation is scalar-relativistic, with no spin–orbit coupling, and so has no g shift and no orbital term. It has no vibrations either. Nuclear spins, moments and abundances are from EasySpin's table, after Stone (IAEA INDC(NDS)-0658 and 0650).", "lab_check": "For nuclei other than transition-metal guests' own, the method passed its check against 73 measured couplings of 45 centres: HSE06's median error in a coupling's size was 7%, with 65 within 30%. DD-PBE0's was 7%, r²SCAN's 10% and PBEsol's 19%. HSE06's median error in 16 measured quadrupole couplings' sizes was 8%, and 58 of 71 centres had the point group of their source's model. Signs weren't checked, and many of the measured values were read from abstracts or from others' tables. Another 8 measured centres have no finished calculation.", "known_error": "In tests in HSE06 on a few centres, the largest coupling of the atom with the most spin changed by up to 7% in a cell twice as large (5 centres, in SiC, AlN, Si₃N₄ and HfO₂), by up to 3% with a higher cutoff and finer grids (9 centres), and by under 1% when relaxed further (10). In the first two of those tests, weaker couplings changed by up to 11% and 6%. All of those were at the Γ point. For five more centres in smaller cells of InGaZnO₄, In₂O₃ and ZnO, three of them at a mean-value point, the higher cutoff and finer grids changed none by over 4%. In narrower gaps the spin reaches further, and the errors are larger: for Se⁺ in Si, in PBEsol, 512 sites on a mesh changed the nearest Si's coupling by about 20%, and a weaker one by over a factor of two. Each PAW file was tested on a few small radicals or free ions, against all-electron X2C in PySCF in the same functional, with the coupling's operator by our own code. Each isotope below has VASP's error in a for the worst test with s-like spin, and for the worst with pure p or d spin, whose a comes from polarisation alone, where there was such a test. Those errors are percentages of the all-electron HSE06 value, and a positive one lies on the side away from zero. With p or d spin, much of r²SCAN's and PBEsol's difference from HSE06 in a is this error in the core's treatment, so b and the atoms' spins compare the functionals more fairly. The field gradients weren't tested in that way. Quadrupole couplings of B, Zn, Ga, Ge and In may be somewhat off. Searching 61 defects again, with three times the random moves, found a lower state at 7 of their 183 stable charges (4%).", "definitions": "Couplings are for H = S·A·I, with the state's whole spin S, and include the sign of the isotope's magnetic moment. The isotropic part a is the contact term. The axial part b is half of the dipolar principal value of largest size, so an axial tensor has a + 2b along its axis and a − b across it. At g = 2, 28.0 MHz splits a line by 1 mT. Vzz is the electric field gradient's principal value of largest size, and η is |Vxx − Vyy|/|Vzz|. In the methods other than HSE06, b and Vzz are from the principal values whose axes lie nearest to HSE06's. An atom's spin is the net spin, in electrons, of all the space that is nearer to it than to any other atom, so a vacancy's is shared among its neighbours. The parts by angular momentum are those within its PAW sphere, which misses much of a diffuse orbital and can take in some of a neighbour's. Places are in Å from the defect's middle. They and the axes are in the Cartesian frame of the primitive cell below. A small v is a vacancy.", "notes": ["The quadrupole coupling of Al may be somewhat too small, through its PAW file.", "The quadrupole coupling of Be may be somewhat too large, through its PAW file.", "In r²SCAN the a of Be is a little rough. "], "structure_in_HSE06": {"in_words": "One Be lies 0.42 Å from a 4-fold site of Al, with 3 N at 1.70 to 1.77 Å. One Ge lies on a 4-fold site of Al, with 4 N at 1.87 to 1.88 Å. Those two atoms are 3.11 Å apart.", "atoms_as_element_x_y_z_spin": ["Be 1.54 0.01 -0.20 0.01", "Ge -1.54 -0.01 0.20 0.00", "N 1.52 1.70 -0.37 0.03", "N 2.99 -0.87 -0.37 0.03", "N 0.01 -0.86 -0.37 0.02", "N -1.58 1.76 -0.38 0.00", "N -3.10 -0.89 -0.38 0.00", "N -1.58 -0.01 2.09 0.00", "N 1.52 -0.01 2.36 0.77"]}, "spin_on_all_atoms_by_element": {"HSE06": {"Al": 0.01, "Be": 0.01, "Ge": 0.0, "N": 0.99}, "DD-PBE0": {"Al": 0.01, "Be": 0.01, "Ge": 0.0, "N": 0.99}, "r²SCAN": {"Al": 0.0, "Be": 0.01, "Ge": 0.0, "N": 0.99}, "PBEsol": {"Al": 0.02, "Be": 0.01, "Ge": 0.0, "N": 0.97}, "PBEsol on the mesh": {"Al": 0.02, "Be": 0.01, "Ge": 0.0, "N": 0.97}}, "isotopes": {"⁹Be": {"I": "3/2", "γ/2π_MHz/T": -5.983, "Q_barn": 0.0529, "natural_abundance_percent": 100.0, "tests_on_radicals": {"with s-like spin": {"all_electron_a_in_HSE06_MHz": -180, "VASP's_error_percent": {"HSE06": 0, "r²SCAN": -8, "PBEsol": 1}}, "VASP's_error_in_b_in_HSE06_percent": -4}}, "⁷³Ge": {"I": "9/2", "γ/2π_MHz/T": -1.49, "Q_barn": -0.19, "natural_abundance_percent": 7.73, "tests_on_radicals": {"with s-like spin": {"all_electron_a_in_HSE06_MHz": -209, "VASP's_error_percent": {"HSE06": -3, "r²SCAN": -4, "PBEsol": 0}}, "with pure p spin": {"all_electron_a_in_HSE06_MHz": -60.2, "VASP's_error_percent": {"HSE06": -12, "r²SCAN": -18, "PBEsol": 1}}, "VASP's_error_in_b_in_HSE06_percent": -1}}, "¹⁴N": {"I": "1", "γ/2π_MHz/T": 3.078, "Q_barn": 0.02044, "natural_abundance_percent": 99.632, "tests_on_radicals": {"with s-like spin": {"all_electron_a_in_HSE06_MHz": 127, "VASP's_error_percent": {"HSE06": 2, "r²SCAN": 13, "PBEsol": 5}}, "with pure p spin": {"all_electron_a_in_HSE06_MHz": 26.2, "VASP's_error_percent": {"HSE06": 6, "r²SCAN": 67, "PBEsol": 22}}, "VASP's_error_in_b_in_HSE06_percent": 3}}, "²⁷Al": {"I": "5/2", "γ/2π_MHz/T": 11.103, "Q_barn": 0.1466, "natural_abundance_percent": 100.0, "tests_on_radicals": {"with s-like spin": {"all_electron_a_in_HSE06_MHz": 640, "VASP's_error_percent": {"HSE06": -1, "r²SCAN": -5, "PBEsol": 0}}, "with pure p spin": {"all_electron_a_in_HSE06_MHz": -118, "VASP's_error_percent": {"HSE06": 4, "r²SCAN": 11, "PBEsol": -4}}, "VASP's_error_in_b_in_HSE06_percent": 0}}}, "about_the_shells": "No symmetry was imposed on the runs. The approximate point group has those of the crystal's operations that keep the nearby atoms within 0.07 Å (0.2 Å in a flexible network, if its bonds match), and the main spins and their couplings within 15%, in HSE06 or on a mesh if one was run. Spins and tensors are averaged over it, since the supercell and its k-point often have less symmetry than the defect. Where they split like nuclei by more than that, the group found is too low. A shell is the nuclei of one element that lie about as far from the defect's middle and whose principal values match within about 5% of the largest, by symmetry or by chance. Its values are their mean, and its place, neighbours and axis are those of one of them. Only the defect's own atoms, those with the most spin and the most strongly coupled are given, and none that lies nearly as close to the defect's image in the next cell. The values are for one frozen structure, whose spin can be gathered on fewer atoms than ESR finds. A real centre that hops or tunnels between like distortions shows their average, and one on another of the host's sites may differ.", "approximate_point_group": "C1", "shells": [{"nucleus": "⁹Be", "count": 1, "role": "the defect's own", "place_Å": "1.54 0.01 -0.20", "from_the_nearest_atom_with_the_most_spin_Å": 2.56, "neighbours": "3 N at 1.70 to 1.77 Å", "spin_on_each_atom": {"HSE06": 0.008, "DD-PBE0": 0.008, "r²SCAN": 0.005, "PBEsol": 0.008, "PBEsol on the mesh": 0.009}, "spin_in_its_sphere_in_HSE06": {"s": -0.001, "p": -0.001}, "isotropic_a_MHz": {"HSE06": 1.56, "DD-PBE0": 1.52, "r²SCAN": 1.98, "PBEsol": -0.52, "PBEsol on the mesh": -0.53}, "axial_b_MHz": {"HSE06": -0.62, "DD-PBE0": -0.61, "r²SCAN": -0.54, "PBEsol": -0.43, "PBEsol on the mesh": -0.44}, "principal_values_in_HSE06_MHz": [2.21, 2.15, 0.32], "axis_of_b_in_HSE06": "-0.03 -0.02 1.00", "quadrupole_coupling_eQVzz/h_MHz": {"HSE06": 1.98, "DD-PBE0": 1.98, "r²SCAN": 1.91, "PBEsol": 1.84, "PBEsol on the mesh": 1.85}, "η_in_HSE06": 0.27}, {"nucleus": "⁷³Ge", "count": 1, "role": "the defect's own", "place_Å": "-1.54 -0.01 0.20", "from_the_nearest_atom_with_the_most_spin_Å": 3.75, "neighbours": "4 N at 1.87 to 1.88 Å", "spin_on_each_atom": {"HSE06": 0.0, "DD-PBE0": 0.0, "r²SCAN": 0.0, "PBEsol": 0.0, "PBEsol on the mesh": 0.0}, "isotropic_a_MHz": {"HSE06": 0.49, "DD-PBE0": 0.5, "r²SCAN": 0.65, "PBEsol": 0.69, "PBEsol on the mesh": 0.69}, "axial_b_MHz": {"HSE06": -0.06, "DD-PBE0": -0.06, "r²SCAN": -0.06, "PBEsol": -0.05, "PBEsol on the mesh": -0.05}, "principal_values_in_HSE06_MHz": [0.57, 0.53, 0.37], "axis_of_b_in_HSE06": "0.79 0.07 0.61", "quadrupole_coupling_eQVzz/h_MHz": {"HSE06": -10.5, "DD-PBE0": -10.5, "r²SCAN": -10.1, "PBEsol": -9.41, "PBEsol on the mesh": -9.13}, "η_in_HSE06": 0.98}, {"nucleus": "¹⁴N", "count": 1, "role": "the one with the most spin in HSE06", "place_Å": "1.52 -0.01 2.36", "neighbours": "3 Al at 1.88 to 1.89 Å", "spin_on_each_atom": {"HSE06": 0.765, "DD-PBE0": 0.762, "r²SCAN": 0.725, "PBEsol": 0.599, "PBEsol on the mesh": 0.612}, "spin_in_its_sphere_in_HSE06": {"s": 0.018, "p": 0.488}, "isotropic_a_MHz": {"HSE06": 22.3, "DD-PBE0": 21.7, "r²SCAN": 42.8, "PBEsol": 15.2, "PBEsol on the mesh": 15.7}, "core's_part_of_a_in_HSE06_MHz": -35.1, "axial_b_MHz": {"HSE06": 35.3, "DD-PBE0": 35.3, "r²SCAN": 34.1, "PBEsol": 27.5, "PBEsol on the mesh": 28.1}, "principal_values_in_HSE06_MHz": [92.9, -13.1, -13.1], "axis_of_b_in_HSE06": "0.00 0.00 1.00", "quadrupole_coupling_eQVzz/h_MHz": {"HSE06": 5.71, "DD-PBE0": 5.7, "r²SCAN": 5.4, "PBEsol": 4.48, "PBEsol on the mesh": 4.56}, "η_in_HSE06": 0.01}, {"nucleus": "²⁷Al", "count": 1, "place_Å": "-0.06 -0.95 2.73", "from_the_nearest_atom_with_the_most_spin_Å": 1.88, "neighbours": "4 N at 1.86 to 1.90 Å", "spin_on_each_atom": {"HSE06": -0.001, "DD-PBE0": -0.001, "r²SCAN": -0.002, "PBEsol": 0.001, "PBEsol on the mesh": 0.001}, "spin_in_its_sphere_in_HSE06": {"s": -0.003, "p": -0.005, "d": 0.004}, "isotropic_a_MHz": {"HSE06": -28.6, "DD-PBE0": -28.4, "r²SCAN": -28.4, "PBEsol": -21.9, "PBEsol on the mesh": -22.3}, "axial_b_MHz": {"HSE06": 1.17, "DD-PBE0": 1.17, "r²SCAN": 0.88, "PBEsol": 0.88, "PBEsol on the mesh": 0.92}, "principal_values_in_HSE06_MHz": [-30.1, -29.4, -26.2], "axis_of_b_in_HSE06": "0.88 0.48 0.01", "quadrupole_coupling_eQVzz/h_MHz": {"HSE06": -4.0, "DD-PBE0": -4.01, "r²SCAN": -3.84, "PBEsol": -3.85, "PBEsol on the mesh": -3.87}, "η_in_HSE06": 0.47}, {"nucleus": "²⁷Al", "count": 1, "place_Å": "1.53 1.84 2.72", "from_the_nearest_atom_with_the_most_spin_Å": 1.89, "neighbours": "4 N at 1.86 to 1.90 Å", "spin_on_each_atom": {"HSE06": -0.002, "DD-PBE0": -0.002, "r²SCAN": -0.004, "PBEsol": 0.0, "PBEsol on the mesh": 0.0}, "spin_in_its_sphere_in_HSE06": {"s": -0.003, "p": -0.005, "d": 0.004}, "isotropic_a_MHz": {"HSE06": -27.4, "DD-PBE0": -27.3, "r²SCAN": -27.2, "PBEsol": -21.4, "PBEsol on the mesh": -21.4}, "axial_b_MHz": {"HSE06": 1.08, "DD-PBE0": 1.08, "r²SCAN": 0.8, "PBEsol": 0.77, "PBEsol on the mesh": 0.82}, "principal_values_in_HSE06_MHz": [-28.9, -28.1, -25.3], "axis_of_b_in_HSE06": "-0.01 1.00 0.04", "quadrupole_coupling_eQVzz/h_MHz": {"HSE06": 4.78, "DD-PBE0": 4.78, "r²SCAN": 4.53, "PBEsol": 4.44, "PBEsol on the mesh": 4.46}, "η_in_HSE06": 0.41}, {"nucleus": "²⁷Al", "count": 1, "place_Å": "3.13 -0.94 2.71", "from_the_nearest_atom_with_the_most_spin_Å": 1.89, "neighbours": "4 N at 1.87 to 1.90 Å", "spin_on_each_atom": {"HSE06": -0.002, "DD-PBE0": -0.002, "r²SCAN": -0.004, "PBEsol": 0.0, "PBEsol on the mesh": 0.0}, "spin_in_its_sphere_in_HSE06": {"s": -0.003, "p": -0.005, "d": 0.004}, "isotropic_a_MHz": {"HSE06": -27.0, "DD-PBE0": -26.9, "r²SCAN": -26.7, "PBEsol": -20.7, "PBEsol on the mesh": -21.3}, "axial_b_MHz": {"HSE06": 1.02, "DD-PBE0": 1.02, "r²SCAN": 0.74, "PBEsol": 0.74, "PBEsol on the mesh": 0.77}, "principal_values_in_HSE06_MHz": [-28.4, -27.6, -24.9], "axis_of_b_in_HSE06": "0.87 -0.49 0.03", "quadrupole_coupling_eQVzz/h_MHz": {"HSE06": 5.1, "DD-PBE0": 5.11, "r²SCAN": 4.86, "PBEsol": 4.79, "PBEsol on the mesh": 4.78}, "η_in_HSE06": 0.3}, {"nucleus": "¹⁴N", "count": 1, "place_Å": "1.52 1.79 4.61", "from_the_nearest_atom_with_the_most_spin_Å": 2.89, "neighbours": "4 Al at 1.89 to 1.90 Å", "spin_on_each_atom": {"HSE06": 0.044, "DD-PBE0": 0.045, "r²SCAN": 0.051, "PBEsol": 0.059, "PBEsol on the mesh": 0.058}, "spin_in_its_sphere_in_HSE06": {"s": 0.002, "p": 0.033}, "isotropic_a_MHz": {"HSE06": 3.5, "DD-PBE0": 3.44, "r²SCAN": 4.5, "PBEsol": 2.39, "PBEsol on the mesh": 2.21}, "core's_part_of_a_in_HSE06_MHz": -2.42, "axial_b_MHz": {"HSE06": 2.58, "DD-PBE0": 2.59, "r²SCAN": 2.91, "PBEsol": 3.16, "PBEsol on the mesh": 3.08}, "principal_values_in_HSE06_MHz": [8.66, 0.94, 0.9], "axis_of_b_in_HSE06": "0.00 0.59 0.81", "quadrupole_coupling_eQVzz/h_MHz": {"HSE06": 0.22, "DD-PBE0": 0.22, "r²SCAN": 0.26, "PBEsol": 0.34, "PBEsol on the mesh": 0.29}, "η_in_HSE06": 0.46}, {"nucleus": "¹⁴N", "count": 1, "place_Å": "3.08 -0.91 4.61", "from_the_nearest_atom_with_the_most_spin_Å": 2.88, "neighbours": "4 Al at 1.89 to 1.90 Å", "spin_on_each_atom": {"HSE06": 0.043, "DD-PBE0": 0.044, "r²SCAN": 0.049, "PBEsol": 0.057, "PBEsol on the mesh": 0.058}, "spin_in_its_sphere_in_HSE06": {"s": 0.002, "p": 0.032}, "isotropic_a_MHz": {"HSE06": 3.62, "DD-PBE0": 3.56, "r²SCAN": 4.56, "PBEsol": 2.5, "PBEsol on the mesh": 2.32}, "core's_part_of_a_in_HSE06_MHz": -2.34, "axial_b_MHz": {"HSE06": 2.51, "DD-PBE0": 2.53, "r²SCAN": 2.81, "PBEsol": 3.0, "PBEsol on the mesh": 3.07}, "principal_values_in_HSE06_MHz": [8.64, 1.13, 1.09], "axis_of_b_in_HSE06": "0.51 -0.29 0.81", "quadrupole_coupling_eQVzz/h_MHz": {"HSE06": 0.2, "DD-PBE0": 0.21, "r²SCAN": 0.23, "PBEsol": 0.3, "PBEsol on the mesh": 0.3}, "η_in_HSE06": 0.34}], "agreement_between_methods": {"about": "Each is against HSE06. The overlap is 1 − Σ|s − s′|/Σ(|s| + |s′|) over all atoms, and is 1 where their spins are the same. The counts and the mean are over the shells above that have a principal value of 5 MHz or more in HSE06, and the mean is of the changes' sizes, in the principal value whose axis lies nearest to that of HSE06's largest. DD-PBE0 has nearly HSE06's share of exact exchange in this host, so their agreement is little test.", "DD-PBE0": {"overlap_of_the_atoms'_spins": 1.0, "shells_with_the_same_sign_of_a": "6 of 6", "same_strongest_shell": true, "mean_change_in_the_largest_principal_value_percent": 1}, "r²SCAN": {"overlap_of_the_atoms'_spins": 0.95, "shells_with_the_same_sign_of_a": "6 of 6", "same_strongest_shell": true, "mean_change_in_the_largest_principal_value_percent": 10}, "PBEsol": {"overlap_of_the_atoms'_spins": 0.84, "shells_with_the_same_sign_of_a": "6 of 6", "same_strongest_shell": true, "mean_change_in_the_largest_principal_value_percent": 17}}, "host_crystal": {"space_group": "P6_3mc", "primitive_cell_Å": ["3.1071 0.0000 0.0000", "-1.5536 2.6908 0.0000", "0.0000 0.0000 4.9789"], "supercell_matrix": [[-4, 0, 0], [1, -2, 2], [2, 5, 0]], "nearest_image_Å": 12.4}, "run_times": ["a rough start in PBEsol or PBEsol+U, an HSE06 relaxation, and the couplings in HSE06 and then in the three other methods, and in PBEsol on a mesh, in VASP (160 atoms): 5,790 s on 16 vCPUs (Intel Xeon)."]}